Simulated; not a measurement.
{"formula": "CuAuTe", "space_group": "C2/m", "property": "orbital make-up of the electronic states", "method": {"name": "r²SCAN+rVV10, with Löwdin's projections of the states", "program": "our DFT code", "known_error": "In our tests on 61 crystals, our DFT code and VASP agreed within 0.05 eV on a centre and 1 point on a share nine times in ten, but another choice of orbitals often changes a share by 10 to 60% of itself, and typically moves a centre by 0.1 eV, or by 0.3 for an early metal's d and 0.7 for a metal's p."}, "notes": ["Our DFT code projects the states on free atoms' orbitals, made orthogonal by Löwdin's method, and our own script averages over energy, so counts and shares are approximate.", "A shell's centre is the mean energy of the middle 80% of its filled states, over all its element's atoms, and its marks are the means around their 10% and 90% points. Its count includes its share of the bonds, so a formally empty shell has one too.", "Energies are from the Fermi level, and states are counted down to −12 eV, or −17 for Te 5s and Te 5p. A shell may have gaps between its marks, so its centre is a mean and needn't be a level. Weight in a distant band can pull a mark far out, and the centre too.", "Densities of states are of both spins, and are converged to about 5%, except beside narrow peaks and in dips. Those at the Fermi level are averaged over about 0.1 eV, so beside a steep edge they take in its tail.", "The rest of the states lies in shells that aren't named, such as most elements' outer s, or in no orbital, as between the atoms. Most metals' empty p shells aren't projected on, so their neighbours' counts and shares take in part of that weight.", "These states are calculated without spin–orbit coupling, which would split Au 5d and Te 5p."], "caution": "The crystal's structure or ground state is in some doubt; see the notes after the results.", "structure": {"cell": {"a": 8.963, "b": 3.721, "c": 8.022, "beta": 106.08}, "sites": [["Cu", "4i", 0.1322, 0, 0.115], ["Au", "4i", 0.4343, 0, 0.1418], ["Te", "4i", 0.1974, 0, 0.6839]], "relaxed_in": "r²SCAN+rVV10", "starting_structure": "a calculated one from the Alexandria database"}, "values": {"filled_shells": {"Cu 3d": {"electrons_per_atom": 9.7, "centre_eV": -2.96, "lower_mark_eV": -4.7, "upper_mark_eV": -2.0}, "Au 5d": {"electrons_per_atom": 9.7, "centre_eV": -4.9, "lower_mark_eV": -6.3, "upper_mark_eV": -2.7}, "Te 5s": {"electrons_per_atom": 1.9, "centre_eV": -11.73, "lower_mark_eV": -12.8, "upper_mark_eV": -5.8}, "Te 5p": {"electrons_per_atom": 4.4, "centre_eV": -3.38, "lower_mark_eV": -6.5, "upper_mark_eV": -0.8}}, "states_at_the_fermi_level_per_eV_per_atom": 0.18, "mean_states_per_eV_per_atom_in_ranges_from_the_fermi_level": {"−1.5 to 0 eV": 0.44, "−0.3 to 0 eV": 0.19, "0 to 0.3 eV": 0.23, "0 to 1.5 eV": 0.29}, "shares_at_the_fermi_level_percent": {"Te 5p": 60, "Cu 3d": 13, "Au 5d": 10, "Te 5s": 2, "the rest": 15}, "states_at_the_fermi_level_per_eV_per_atom_of_its_element": {"Cu 3d": 0.072, "Au 5d": 0.055, "Te 5s": 0.009, "Te 5p": 0.32}}, "ground_state": {"method": "r²SCAN+rVV10", "program": "our DFT code", "energy_above_hull_meV_per_atom": 95, "magnetic_order": "none"}, "notes_on_the_results": {"notes": ["Within 1.5 eV of the Fermi level the density of states, per eV and atom and averaged over about 0.1 eV, is highest (0.63) at −1.35 eV. Within 1.5 eV of the Fermi level it is lowest (0.18) at +1.15 eV.", "The remaining notes are on the crystal's structure and ground state.", "Started from a learned potential's guess instead, DFT relaxes the crystal into another form, with space group C2/m and 20.78 Å³ per atom, which is 7 meV per atom lower, and which the energy above the hull doesn't count."]}, "run_times": {"this_property": ["Our DFT code, r²SCAN+rVV10 single point with density of states (6 atoms, 500 k-points, 3,249-point k-mesh for the density of states): 31 s on 16 vCPUs (AMD EPYC)."]}}